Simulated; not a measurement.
{"formula": "MnSn2", "space_group": "I4/mcm", "property": "vacancy", "of": {"defect": "Mn vacancy", "charge": 0}, "method": {"name": "r²SCAN supercell, relaxed in a fixed cell", "program": "dft", "known_error": "In 25 pure metals the vacancy's energy was 0.3 eV from the measured one on average and up to 1.1 eV off; no alloy or metallic compound was checked, and of magnetic compounds only two oxides, whose O vacancies were 0.3 and 0.9 eV too high."}, "notes": ["It is in an antiferromagnetic supercell of 48 atoms that repeats every 9.5 Å.", "In the compound the chemical potential of Mn is at most its element's, and wherever it is lower, the vacancy costs less by as much.", "The values leave out spin–orbit coupling.", "The remaining notes are on the crystal's structure and ground state.", "r²SCAN puts grey tin, the reference for Sn, about 0.1 eV per atom too far below white tin, the metal (against the real difference in Mehl et al., arXiv:2010.07168). So a metal's formation energy can be about 0.1 eV too high for each Sn atom, as our fit to measured intermetallics also finds, with a wide scatter. That changes its energy above the hull only where elemental Sn is a competing phase.", "r²SCAN can give a metal moments that are too large, or that the real one lacks, and can choose the wrong order.", "r²SCAN's large moments on Mn made several metals' volumes over 5% too large in our tests."], "caution": "The crystal's structure or ground state is in some doubt; see the notes after the results.", "values": {"formation_energy_with_its_atom_put_in_its_element_eV": 0.77, "the_same_with_no_atom_moved_eV": 0.86, "element_as": "antiferromagnetic δ-Mn (space group Im-3m, lower in r²SCAN than its usual form)", "change_of_net_moment_muB": 4.0}, "structure": {"cell": {"a": 6.733, "c": 5.577}, "sites": [["Mn", "4a", 0, 0, 0.25], ["Sn", "8h", 0.1656, 0.6656, 0]], "relaxed_in": "r²SCAN", "starting_structure": "a measured one from the Crystallography Open Database"}, "ground_state": {"method": "r²SCAN", "program": "dft", "energy_above_hull_meV_per_atom": 49, "magnetic_order": "antiferromagnetic"}, "notes_on_the_results": {"notes": ["Relaxing moves the nearest atoms: 2 Mn by 0.02 Å inwards on average; 8 Sn by 0.05 Å inwards.", "A learned potential (PET-OMat) gave DFT its first guess, and found no other low minimum by pushing the atoms around this vacancy.", "The remaining notes are on the crystal's structure and ground state.", "Its volume ends 6% larger than in the measured structure from which it began, which is beyond the usual error.", "In its magnetic order, a distortion shifts atoms by up to 0.03 Å, which is averaged out in the structure that is given."]}, "run_times": {"this_property": ["The learned potential PET-OMat, relaxations of a supercell with a vacancy (47 atoms, 1 defect position): 24 s on 16 vCPUs (AMD EPYC).", "r²SCAN relaxation in a fixed cell, 2 runs (3×3×3 k-mesh, spin-polarised, 4 steps): 78 s (47 atoms) and 90 s (48 atoms) on 16 vCPUs (AMD EPYC).", "r²SCAN single point, 5 runs (spin-polarised): from 11 s (24 atoms, 54 k-points) to 3.5 min (47 atoms, 150 k-points) on 16 vCPUs (AMD EPYC), summing to 8.0 min.", "Together these used 3.0 vCPU-hours.", "Its runs, timed or not, include those on the perfect crystal, but not any shared ones behind its element's energy."]}}